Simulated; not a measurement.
{"material": "GaN with Mg on 25% of the cation sites and Si on 25% of the cation sites, stress-free", "series": ["GaN with 12 Mg on cation sites and 12 X on cation sites, in a cell of 48 formula units, stress-free: the element X changes", "GaN with n Mg on cation sites and n Si on cation sites, in a cell of 48 formula units, stress-free: the number n changes", "GaN with 12 X on cation sites and 12 Si on cation sites, in a cell of 48 formula units, stress-free: the element X changes"], "method": "Plane-wave PAW DFT in our DFT code, with static nuclei, in a neutral periodic cell of 48 formula units, Ga24Mg12Si12N48. Structures were searched with the learned potential PET-MAD, which also proposed the steps, and relaxed on r²SCAN+rVV10's forces at the k-point (¼, ¼, ¼). Values in r²SCAN, PBEsol and LDA are each relaxed again in that functional, on its own lattice, and HSE06's are single points on the r²SCAN+rVV10 structures. Energies, gaps and charges are taken on four k-points that include Γ, after a search for lower electronic states, which also tries spin in the main method, and in the others if the gap is narrow. A gap is between the last filled and the first empty level there, a defect's included. The smooth cutoff is centred at 570 eV, or 510 eV in HSE06. The cell's size and c/a are free, and it keeps its hexagonal or cubic shape. The cations are in one fixed quasi-random arrangement. Coordinations are Hoppe's effective ones, with their weighted bond lengths. The layered structure is the wurtzite's own cell, relaxed with each column's mean buckling held at zero, so it needn't be a minimum. Rock salt and zinc blende have a quasi-random arrangement of their own. Two cells' levels are lined up by the mean electrostatic potential at their N atoms. There is no vibrational, surface or interface energy.", "known_errors": ["The checks against measurements give mean differences, for r²SCAN+rVV10 unless another method is named. Our marks were set beforehand. A value's is in brackets, and changes between compositions or stresses have to be within 50% of their size, with 80% going the right way.", "The lattice constant a, against AlScN and GaScN films: 0.8% off on 13 values (mark 1%); the changes are 31% off; 9 of 9 go the right way. This met our marks.", "The ratio c/a, against AlScN, AlBN, GaScN and ZnMgO films: 0.9% off on 20 values (mark 1.5%); the changes are 33% off; 12 of 12 go the right way. This met our marks.", "The HSE06 gap, against AlScN, AlBN, AlYN and ZnMgO films: 12% off on 13 values (mark 10%); the changes are 39% off; 7 of 8 go the right way. This missed our marks.", "The dopant's share past which rock salt is lower than wurtzite, against where it first appears in films: 33% off on 4 values (mark 25%). This missed our marks. It's 49% against 35 to 40% in AlScN, 37% against 58% in ZnMgO, and 19% against 30% in AlCrN.", "Other dopants weren't checked, nor the effects of vacancies or strain.", "VASP's r²SCAN+rVV10 differs by 1% on 7 energies (of 339 meV per formula unit on average).", "In undoped crystals, on 33 energies (of 350 meV per formula unit on average), the differences from the RPA are 3% for r²SCAN+rVV10, 5% for r²SCAN, 9% for PBEsol, 6% for LDA and 4% for HSE06.", "A doped cell's stress-free phases are searched twice, the second time harder. So a lower form may remain.", "Another quasi-random arrangement of the dopants changed 36 energies between phases by 5% on average, and 27 meV per formula unit at most."], "energy_over_the_wurtzite_phase_meV_per_formula_unit": {"layered hexagonal (held flat)": {"r²SCAN+rVV10": 405.9, "r²SCAN": 414.8, "PBEsol": 371.1, "LDA": 377.6, "HSE06": 410.0, "methods_agree_on_the_sign": "yes"}, "rock salt": {"r²SCAN+rVV10": 593.3, "r²SCAN": 639.2, "PBEsol": 520.9, "LDA": 521.1, "HSE06": 625.1, "methods_agree_on_the_sign": "yes"}, "zinc blende": {"r²SCAN+rVV10": 27.6, "r²SCAN": 27.9, "PBEsol": 24.7, "LDA": 24.0, "HSE06": 31.4, "methods_agree_on_the_sign": "yes"}}, "lowest_of_these": {"r²SCAN+rVV10": "wurtzite", "r²SCAN": "wurtzite", "PBEsol": "wurtzite", "LDA": "wurtzite", "HSE06": "wurtzite"}, "changes": {"from": "GaN, stress-free", "the layered hexagonal (held flat) phase's energy over the wurtzite phase's, in meV per formula unit": {"r²SCAN+rVV10": -84.3, "r²SCAN": -80.6, "PBEsol": -97.0, "LDA": -109.4, "HSE06": -79.7, "methods_agree_on_the_sign": "yes"}, "the rock salt phase's energy over the wurtzite phase's, in meV per formula unit": {"r²SCAN+rVV10": -298.0, "r²SCAN": -307.9, "PBEsol": -339.6, "LDA": -359.5, "HSE06": -330.0, "methods_agree_on_the_sign": "yes"}, "the zinc blende phase's energy over the wurtzite phase's, in meV per formula unit": {"r²SCAN+rVV10": 13.9, "r²SCAN": 13.9, "PBEsol": 13.1, "LDA": 13.2, "HSE06": 12.5, "methods_agree_on_the_sign": "yes"}, "the wurtzite phase's gap, in eV": {"r²SCAN+rVV10": -0.03, "r²SCAN": -0.03, "PBEsol": -0.07, "LDA": -0.09, "HSE06": -0.02, "methods_agree_on_the_sign": "too close to tell"}, "the wurtzite phase's last filled and first empty levels, in eV": {"HSE06": [0.18, 0.16]}}, "phases": {"wurtzite": {"search": "PET-MAD relaxed 51 starts, of which 51 kept this phase, and r²SCAN+rVV10 refined 2.", "r²SCAN+rVV10": {"a_A": 3.16, "c_A": 5.088, "c_over_a": 1.61, "mean_u": 0.3791, "least_and_most_buckling_of_a_column_A": [0.49, 0.8], "volume_per_cation_site_A3": 22.0, "by_element": {"Ga": {"coordination": 3.9, "bond_A": 1.938, "bader_charge_e": 1.66}, "Mg": {"coordination": 3.9, "bond_A": 2.037, "bader_charge_e": 1.7}, "Si": {"coordination": 3.7, "bond_A": 1.761, "bader_charge_e": 3.14}, "N": {"coordination": 3.5, "bond_A": 1.884, "bader_charge_e": -2.04}}}, "r²SCAN": {"a_A": 3.166, "c_A": 5.098}, "PBEsol": {"a_A": 3.167, "c_A": 5.102}, "LDA": {"a_A": 3.139, "c_A": 5.058}, "gap_eV": {"r²SCAN+rVV10": 2.34, "r²SCAN": 2.33, "PBEsol": 1.82, "LDA": 2.04, "HSE06": 3.24}}, "layered hexagonal (held flat)": {"r²SCAN+rVV10": {"a_A": 3.311, "c_A": 4.451, "c_over_a": 1.344, "mean_u": 0.5, "least_and_most_buckling_of_a_column_A": [0.0, 0.0], "volume_per_cation_site_A3": 21.12, "by_element": {"Ga": {"coordination": 3.9, "bond_A": 1.959, "bader_charge_e": 1.7}, "Mg": {"coordination": 4.6, "bond_A": 2.087, "bader_charge_e": 1.71}, "Si": {"coordination": 3.8, "bond_A": 1.796, "bader_charge_e": 3.11}, "N": {"coordination": 3.6, "bond_A": 1.912, "bader_charge_e": -2.06}}}, "r²SCAN": {"a_A": 3.312, "c_A": 4.482}, "PBEsol": {"a_A": 3.327, "c_A": 4.434}, "LDA": {"a_A": 3.298, "c_A": 4.387}, "gap_eV": {"r²SCAN+rVV10": 2.0, "r²SCAN": 1.98, "PBEsol": 1.52, "LDA": 1.69, "HSE06": 2.81}, "last_filled_and_first_empty_levels'_shifts_from_the_wurtzite_phase_eV": {"HSE06": [0.39, -0.03]}}, "rock salt": {"search": "PET-MAD relaxed 51 starts, of which 51 kept this phase, and r²SCAN+rVV10 refined 4.", "r²SCAN+rVV10": {"a_A": 4.166, "volume_per_cation_site_A3": 18.08, "by_element": {"Ga": {"coordination": 5.6, "bond_A": 2.082, "bader_charge_e": 1.74}, "Si": {"coordination": 5.3, "bond_A": 1.91, "bader_charge_e": 3.11}, "Mg": {"coordination": 5.9, "bond_A": 2.163, "bader_charge_e": 1.72}, "N": {"coordination": 5.2, "bond_A": 2.035, "bader_charge_e": -2.07}}}, "r²SCAN": {"a_A": 4.176}, "PBEsol": {"a_A": 4.177}, "LDA": {"a_A": 4.137}, "gap_eV": {"r²SCAN+rVV10": 2.39, "r²SCAN": 2.38, "PBEsol": 1.8, "LDA": 1.86, "HSE06": 3.16}, "last_filled_and_first_empty_levels'_shifts_from_the_wurtzite_phase_eV": {"HSE06": [-0.19, -0.26]}}, "zinc blende": {"search": "PET-MAD relaxed 51 starts, of which 51 kept this phase, and r²SCAN+rVV10 refined 2.", "r²SCAN+rVV10": {"a_A": 4.448, "volume_per_cation_site_A3": 22.0, "by_element": {"Ga": {"coordination": 3.8, "bond_A": 1.939, "bader_charge_e": 1.64}, "Si": {"coordination": 3.9, "bond_A": 1.768, "bader_charge_e": 3.13}, "Mg": {"coordination": 3.9, "bond_A": 2.026, "bader_charge_e": 1.69}, "N": {"coordination": 3.5, "bond_A": 1.886, "bader_charge_e": -2.03}}}, "r²SCAN": {"a_A": 4.456}, "PBEsol": {"a_A": 4.459}, "LDA": {"a_A": 4.419}, "gap_eV": {"r²SCAN+rVV10": 2.23, "r²SCAN": 2.23, "PBEsol": 1.72, "LDA": 1.95, "HSE06": 3.12}, "last_filled_and_first_empty_levels'_shifts_from_the_wurtzite_phase_eV": {"HSE06": [0.02, -0.1]}}}, "r²SCAN+rVV10_structure_of_the_wurtzite_phase": {"cell_A": [[9.479, 0.0, 0.0], [0.0, 10.946, 0.0], [0.0, 0.0, 10.177]], "fractional_positions": {"Ga": "0.9976 0.9912 0.9997; 0.1743 0.2497 0.0030; 0.0020 0.9990 0.5015; 0.1703 0.2502 0.5026; 0.0002 0.1660 0.7504; 0.1643 0.4167 0.7483; 0.9943 0.6660 0.2458; 0.0053 0.5023 0.5020; 0.0031 0.6673 0.7516; 0.3304 0.1620 0.2470; 0.4975 0.4175 0.2523; 0.4957 0.2490 0.5028; 0.5010 0.9265 0.2500; 0.5004 0.9128 0.7523; 0.8350 0.2520 0.0004; 0.6658 0.0001 0.5019; 0.8376 0.2482 0.4992; 0.6659 0.1686 0.7520; 0.8335 0.4178 0.7494; 0.6644 0.4990 0.0016; 0.8289 0.9217 0.2522; 0.6640 0.5008 0.5023; 0.8341 0.7560 0.5025; 0.6646 0.6699 0.7489", "Mg": "0.0021 0.1640 0.2448; 0.1683 0.4178 0.2483; 0.1666 0.9133 0.2435; 0.1640 0.9104 0.7509; 0.3351 0.9962 0.9891; 0.3313 0.9966 0.5060; 0.3402 0.1668 0.7513; 0.5028 0.4148 0.7515; 0.3327 0.4986 0.0015; 0.3342 0.6703 0.7447; 0.6669 0.0017 0.9972; 0.8288 0.7514 0.9948", "Si": "0.0013 0.4982 0.0006; 0.1743 0.7439 0.0039; 0.1580 0.7538 0.5020; 0.5046 0.2534 0.0017; 0.4946 0.7462 0.9964; 0.3361 0.6602 0.2473; 0.3303 0.4968 0.5070; 0.5025 0.7533 0.4959; 0.6663 0.1727 0.2501; 0.8289 0.4203 0.2489; 0.6643 0.6671 0.2509; 0.8356 0.9221 0.7521", "N": "0.9883 0.9906 0.1839; 0.1748 0.2501 0.1865; 0.0026 0.1667 0.4443; 0.1786 0.4291 0.4473; 0.9817 0.9976 0.6915; 0.1607 0.2529 0.6913; 0.0016 0.1651 0.9429; 0.1468 0.4213 0.9437; 0.9762 0.4959 0.1779; 0.1800 0.7258 0.1819; 0.0073 0.6712 0.4373; 0.1585 0.8977 0.4447; 0.9956 0.5030 0.6887; 0.1577 0.7400 0.6670; 0.0210 0.6540 0.9515; 0.1568 0.8896 0.9532; 0.3411 0.9986 0.1899; 0.5169 0.2503 0.1855; 0.3346 0.1720 0.4354; 0.4874 0.4279 0.4440; 0.3400 0.9924 0.7035; 0.5131 0.2479 0.6817; 0.3542 0.1828 0.9516; 0.5083 0.4048 0.9562; 0.3442 0.5139 0.2004; 0.5020 0.7347 0.1862; 0.3353 0.6707 0.4335; 0.5091 0.8995 0.4378; 0.3294 0.4985 0.6742; 0.5102 0.7488 0.6631; 0.3341 0.6801 0.9505; 0.5084 0.8906 0.9435; 0.6678 0.0207 0.1999; 0.8115 0.2679 0.1966; 0.6665 0.1707 0.4242; 0.8349 0.4228 0.4229; 0.6795 0.9944 0.6942; 0.8330 0.2527 0.6892; 0.6594 0.1819 0.9443; 0.8443 0.4290 0.9444; 0.6768 0.5096 0.2035; 0.8125 0.7444 0.1999; 0.6521 0.6712 0.4270; 0.8308 0.9179 0.4407; 0.6774 0.5084 0.6861; 0.8341 0.7632 0.6966; 0.6412 0.6631 0.9410; 0.8360 0.9189 0.9185"}}, "run_times": ["one phase's search with PET-MAD, and its r²SCAN+rVV10 relaxations in our DFT code, 6 runs (96 atoms): 85 to 260 s each on 8 vCPUs (AMD EPYC, Intel Xeon).", "one route's r²SCAN+rVV10 relaxations and elastic bands in our DFT code, with starts and steps from PET-MAD (96 atoms): 823 s on 8 vCPUs (AMD EPYC).", "r²SCAN+rVV10 single points in our DFT code, with a search for lower electronic states and Bader charges (96 atoms): 224 s on 16 vCPUs (AMD EPYC).", "the phases, bands and saddle relaxed again in r²SCAN, in our DFT code, with steps from PET-MAD (96 atoms): 493 s on 8 vCPUs (AMD EPYC).", "r²SCAN single points in our DFT code, with a search for lower electronic states (96 atoms): 69 s on 16 vCPUs (Intel Xeon).", "the phases, bands and saddle relaxed again in PBEsol, in our DFT code, with steps from PET-MAD (96 atoms): 683 s on 8 vCPUs (AMD EPYC).", "PBEsol single points in our DFT code, with a search for lower electronic states (96 atoms): 46 s on 16 vCPUs (AMD EPYC).", "the phases, bands and saddle relaxed again in LDA, in our DFT code, with steps from PET-MAD (96 atoms): 630 s on 8 vCPUs (AMD EPYC).", "LDA single points in our DFT code, with a search for lower electronic states (96 atoms): 33 s on 16 vCPUs (AMD EPYC).", "HSE06 single points in our DFT code, with a search for lower electronic states (96 atoms): 40 s on one H200."]}